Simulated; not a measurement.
{"property": "core-level binding energies and their shifts (XPS)", "molecule": "HBr", "molecule_name": "hydrogen bromide", "structure_from": "One conformer of a single free molecule, which r²SCAN+rVV10 in our DFT code relaxed from the learned potential OrbMol's. Some such vapours are largely dimers, and some of these compounds may never have been made.", "series": ["Core levels of the hydrides of Ge, As, Se and Br, as free molecules, changing the element", "Core levels of the hydrogen halides, as free molecules, changing the halogen"], "definition": "A binding energy is the energy that takes one electron out of that atom's core shell, with the other electrons relaxed and the nuclei held, as in the main line of an X-ray photoelectron spectrum (XPS). It counts from the vacuum level. A shift is this line less the other, so that a positive one is a higher binding energy. Its initial-state part is the change in the depth of the shell's Kohn–Sham level without a hole, and its final-state part is the rest, which is negative where the hole is better screened. Satellites, multiplets and vibrations are left out.", "method": "Plane-wave PAW DFT in VASP 6.6.1, in r²SCAN, HSE06, RPBE and PBEsol, all on that one structure, with a cutoff of 450 eV, real-space projectors, Gaussian smearing of 0.05 eV and a cube 12 Å wide, with the Coulomb kernel cut off. The PAW files are Br_GW and H. Each energy is the difference of two self-consistent total energies, with and without the hole (ΔSCF). The hole is spherical and has no spin, and the rest of the core is frozen. The runs have no spin. The electron leaves the molecule. With a hole the bands' fillings are held, with few or no empty bands, so VASP's warnings of too few bands and of their order are expected. The energy is minimised until a step gains under 3 meV, or for at most 40 steps (twice, if those still gain over 30), in PBEsol from the ground state's orbitals, and then in each other functional from the last one's. That aims at the state which grows out of the ground state, though where the hole pulls an empty level down, electrons can drift into it. Charges are Bader's, from critic2, and count the hole's own. They're only a rough guide to a shift, since a hole makes its atom's basin swell, and the border between two atoms of one element moves easily.", "scale": "The calculation gives only differences, so each functional is made to match one measured line of each element, which no shift depends on: Br 3d5/2 at 77.36 eV in HBr gas (as given by Beach, 1985).", "known_errors": "Our lab check was on free molecules. r²SCAN missed 90 measured shifts between two gases or two atoms of one by 0.14 eV on average, or 7% of their mean size (HSE06 by 0.16 eV, RPBE by 0.21 eV and PBEsol by 0.17 eV), and by 0.8 at most, and had the right sign in 86 of the 86 of 0.2 eV or more. That met our own marks. On the molecules by which we chose the PAW files, r²SCAN's shifts differed on average from those of all-electron PySCF, whose whole core relaxes, by 0.08 eV for Br (3%; 4 molecules; 0.01 eV in the final-state part alone). A line also depends on its structure: bonds 0.02 Å shorter moved one molecule's Hf 4f by 0.22 eV.", "second_code": "PySCF's runs here only serve as the reference for other gases' shifts.", "lines": [{"line": "Br 3d5/2", "atom": "Br1", "which_is": "Br bonded to H", "atoms_like_it_with_itself": 1, "bond_lengths_ang": {"H": [1.42]}, "binding_energy_eV": {"r²SCAN": 77.36, "HSE06": 77.36, "RPBE": 77.36, "PBEsol": 77.36}, "in_r²SCAN": {"bader_charge_without_and_with_the_hole_e": [-0.15, 0.48]}}], "structure": {"about": "In Å. The atoms with lines are numbered.", "atoms": ["Br1 0.00 0.00 0.00", "H -1.40 -0.23 0.06"]}, "run_times": ["a molecule's ground state and core hole in PySCF, in r²SCAN (2 atoms): 31 s on 16 vCPUs (Intel Xeon)."]}